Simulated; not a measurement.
{"formula": "C15H15N5O3Zn", "space_group": "P-1", "property": "Bader charges", "method": {"name": "r²SCAN+rVV10, with Bader's analysis of the density", "program": "our DFT code", "known_error": "In our tests on over 100 crystals, our DFT code's and VASP's mean charges of an element differed by 0.01 e in the median, and by about 0.3 e at most, in perchlorates, where our DFT code's match a calculation with all the electrons."}, "notes": ["Sites are numbered by element in the order of the structure's list, and are given only where an element's atoms differ by 0.05 e or more.", "A Bader charge is not an oxidation state: in a salt it's usually smaller, and in an alloy it also counts how the atoms share the space.", "Our own script averages the atoms' charges, and gives any maximum of the density on a bond between two like atoms of a non-metal or metalloid to those atoms.", "The remaining notes are on the crystal's structure and ground state.", "In a crystal of molecules, the gap in r²SCAN+rVV10 was typically 35 to 45% narrower than by G₀W₀ in our tests."], "structure": {"cell": {"a": 8.446, "b": 9.469, "c": 10.879, "alpha": 89.3, "beta": 63.16, "gamma": 82.52}, "sites": [["Zn", "2i", 0.2051, 0.1863, 0.1443], ["C", "2i", 0.0177, 0.9395, 0.1786], ["C", "2i", 0.0446, 0.4804, 0.1336], ["C", "2i", 0.1718, 0.6455, 0.7702], ["C", "2i", 0.1742, 0.9143, 0.0343], ["C", "2i", 0.1675, 0.1595, 0.43], ["C", "2i", 0.2484, 0.5067, 0.7594], ["C", "2i", 0.2829, 0.6437, 0.3308], ["C", "2i", 0.3003, 0.7537, 0.4073], ["C", "2i", 0.3734, 0.0494, 0.8664], ["C", "2i", 0.3808, 0.2641, 0.4362], ["C", "2i", 0.3921, 0.2706, 0.3069], ["C", "2i", 0.3822, 0.6295, 0.1893], ["C", "2i", 0.4174, 0.8487, 0.3375], ["C", "2i", 0.4829, 0.1595, 0.8074], ["C", "2i", 0.4983, 0.273, 0.8862], ["O", "2i", -0.0059, 0.955, 0.7475], ["O", "2i", 0.0914, 0.15, 0.7846], ["O", "2i", 0.4122, 0.2895, 0.0189], ["N", "2i", 0.0116, 0.3478, 0.1627], ["N", "2i", 0.1086, 0.4293, 0.8213], ["N", "2i", 0.2379, 0.1935, 0.5122], ["N", "2i", 0.2579, 0.2044, 0.3043], ["N", "2i", 0.2734, 0.0348, -0.0043], ["H", "2i", 0.0534, 0.1034, 0.4623], ["H", "2i", 0.1132, 0.3202, 0.8256], ["H", "2i", 0.1237, 0.8894, 0.9615], ["H", "2i", 0.1759, 0.5121, 0.0795], ["H", "2i", 0.1897, 0.1694, 0.6158], ["H", "2i", 0.2337, 0.7403, 0.7343], ["H", "2i", 0.1926, 0.5669, 0.3838], ["H", "2i", 0.2612, 0.8184, 0.0363], ["H", "2i", 0.2231, 0.7644, 0.5185], ["H", "2i", 0.3862, 0.4577, 0.7154], ["H", "2i", 0.3786, 0.9706, 0.7915], ["H", "2i", 0.3764, 0.5402, 0.1306], ["H", "2i", 0.4339, 0.9344, 0.3944], ["H", "2i", 0.4593, 0.303, 0.4804], ["H", "2i", 0.4839, 0.3176, 0.2162]], "relaxed_in": "r²SCAN+rVV10", "starting_structure": "a measured one from the Crystallography Open Database"}, "values": {"mean_charges_e": {"Zn": 1.32, "C": 0.47, "O": -1.28, "N": -1.34, "H": 0.15}, "charges_of_unlike_sites_e": {"C1": 1.74, "C2": 1.09, "C3": 0.42, "C4": 0.32, "C5": 1.1, "C6": 0.37, "C7": -0.06, "C8": -0.05, "C9": 0.7, "C10": 0.36, "C11": 0.42, "C12": -0.08, "C13": -0.07, "C14": -0.03, "C15": 0.79, "N1": -1.33, "N2": -1.37, "N3": -1.38, "N4": -1.33, "N5": -1.31, "H1": 0.14, "H2": 0.55, "H3": 0.05, "H4": 0.14, "H5": 0.56, "H6": 0.09, "H7": 0.05, "H8": 0.08, "H9": 0.05, "H10": 0.13, "H11": 0.06, "H12": 0.06, "H13": 0.04, "H14": 0.11, "H15": 0.11}, "mean_basin_volumes_Å3": {"Zn": 10.5, "C": 10.0, "O": 16.9, "N": 14.4, "H": 5.8}}, "ground_state": {"method": "r²SCAN+rVV10", "program": "our DFT code", "energy_above_hull_meV_per_atom": 181, "magnetic_order": "none"}, "notes_on_the_results": {"notes": ["The basins leave out 4% of the cell, where the density is under 0.001 electrons per bohr³.", "The remaining notes are on the crystal's structure and ground state.", "Its volume ends 7% smaller than in the measured structure from which it began. The calculation leaves out thermal and zero-point expansion."]}, "run_times": {"this_property": ["Our DFT code, r²SCAN+rVV10 single point with Bader charges (78 atoms, 60 k-points): 45 s on 16 vCPUs (AMD EPYC)."]}}